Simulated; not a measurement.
{"formula": "Sr2Fe2O5", "space_group": "Pbcm", "property": "refractive index and optical absorption", "method": {"name": "r²SCAN+U by independent particles, moved to HSE06's gap, without excitons, local fields, phonons or spin–orbit coupling", "program": "dft", "known_error": "We have no test on magnets, and in our tests on 54 other crystals with direct gaps over 1.2 eV, it missed the refractive index measured below the gap by 3% on average."}, "notes": ["In a magnet one shift for all transitions is crude, and those within an ion's own shell, which colour many such crystals, are missing.", "The onsets share the error of HSE06's gap. In our tests on 44 magnetic insulators of 3d metals, HSE06 missed the measured gap, mostly an edge of absorption, by 0.7 eV on average, and was usually too wide.", "The remaining notes are on the crystal's structure and ground state.", "In our tests on oxides, the gap in r²SCAN with a U missed measured ones by 0.5 eV on average, and was about as often too wide as too narrow.", "r²SCAN+U can choose the wrong magnetic order, or give one to a crystal that really has none."], "values": {"refractive_index_at_long_wavelengths": 2.04, "electronic_permittivity": 4.15, "refractive_index_at_589_nm": 2.12, "refractive_index_at_589_nm_by_polarisation": {"along a": 2.1, "along b": 2.1, "along c": 2.15}, "birefringence_at_long_wavelengths": 0.042, "birefringence_at_589_nm": 0.049, "abbe_number": 17, "onset_of_direct_absorption_at_1_per_μm_eV": 3.59, "onset_above_band_gap_eV": 0.33, "onset_of_direct_absorption_at_10_per_μm_eV": 4.1, "direct_absorption_at_589_nm_per_μm": 0, "efficiency_of_an_ideal_solar_cell_0.5_μm_thick_by_direct_absorption_percent": 1.1}, "structure": {"cell": {"a": 5.545, "b": 11.409, "c": 15.475}, "sites": [["Sr", "8e", 0.005, 0.2415, 0.1086], ["Sr", "8e", 0.4937, 0.0084, 0.1087], ["Fe", "4a", 0, 0, 0], ["Fe", "4c", 0.4997, 0.25, 0], ["Fe", "4d", 0.0406, 0.4657, 0.25], ["Fe", "4d", 0.459, 0.7843, 0.25], ["O", "4d", 0.1246, 0.8199, 0.25], ["O", "4d", 0.375, 0.43, 0.25], ["O", "8e", 0.0156, 0.0254, 0.1397], ["O", "8e", 0.2507, 0.1243, 0.5103], ["O", "8e", 0.2493, 0.6256, 0.5065], ["O", "8e", 0.488, 0.2245, 0.1396]], "relaxed_in": "r²SCAN+U (U = 2.5 eV on Fe)", "starting_structure": "a calculated one from the Materials Project"}, "ground_state": {"method": "r²SCAN+U", "program": "dft", "energy_above_hull_meV_per_atom": 0, "magnetic_order": "ferrimagnetic"}, "notes_on_the_results": {"notes": ["Every transition is moved up by 1.00 eV, which makes the least direct gap 3.29 eV, as in HSE06. The band gap in HSE06 is 3.25 eV, and without a phonon or the flip of a spin nothing is absorbed between the two.", "The transition across r²SCAN+U's least direct gap, at Γ, is weak: its Kane energy 2|p|²/m is 0.06 eV, as a mean over polarisations (0.19 along a, 0.00 along b and 0.00 along c). That is summed over the 4 transitions within about 0.03 eV of the lowest. The first transition at that point whose mean Kane energy is 1 eV or more lies 0.31 eV higher.", "Some polarisation reaches 1 per μm at 3.57 eV, and at 3.78 eV all of them do, a spread of 0.21 eV. By axis, it is first reached at 3.57 eV along a, 3.62 eV along b and 3.78 eV along c.", "Up to 10 eV, the mean ε₂, smoothed by 0.1 eV, has a peak of 6.2 at 5.2 eV.", "The remaining notes are on the crystal's structure and ground state.", "Its opposed Fe moments are equal, as in an antiferromagnet, and it counts as ferrimagnetic only because no symmetry relates their sites."]}, "run_times": {"this_property": ["HSE06 single point with band energies (72 atoms, 6 k-points, bands at 2 k-points, spin-polarised): 97 s on 32 vCPUs (AMD EPYC).", "r²SCAN+U single point with independent-particle optics (72 atoms, 48 k-points, 24-point k-mesh for the optics, 698 bands, k·p interpolation between the k-points, spin-polarised): 8.8 min on 16 vCPUs (AMD EPYC).", "r²SCAN+U single point with independent-particle optics (72 atoms, 48 k-points, 1 k-point for the optics, 260 empty bands, spin-polarised): 7.1 min on 16 vCPUs (AMD EPYC).", "Together these used 5.1 vCPU-hours."]}}